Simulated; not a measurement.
{"formula": "Cs6NpO6", "space_group": "R-3", "property": "band gap", "method": {"name": "HSE06, without phonons or spin–orbit coupling", "program": "dft", "known_error": "We have no test on such magnets, and in our tests on four magnetic dioxides of actinides HSE06 missed the measured gap by 0.3 eV on average."}, "notes": ["The least direct gap is taken within one spin.", "Spin–orbit coupling, which is left out, splits a partly filled f shell, and may change this gap markedly.", "Coordinates of k are in the reciprocal axes of the conventional cell.", "The remaining notes are on the crystal's structure and ground state.", "A partly filled 5f shell has several states in r²SCAN, and a calculation can end in one that is up to 0.1 eV per atom above the lowest, with another gap and another ranking of the magnetic orders.", "The ground state's moments on neptunium are the spins alone, without the orbital moments that spin–orbit coupling brings. The real moments on neptunium, and their order, may be quite different, or they may vanish.", "r²SCAN puts the filled 5f levels of neptunium too high and the empty ones too low, so the real gap may be much wider than r²SCAN's, as it was by 1.5 to 2 eV in our tests of three dioxides.", "r²SCAN can choose the wrong magnetic order, or give one to a crystal that really has none."], "caution": "The crystal's structure or ground state is in some doubt; see the notes after the results.", "values": {"band_gap_eV": 3.45, "gap_type": "indirect", "valence_top_at": "zone-boundary point k = (0.5, 0.5, 0)", "conduction_bottom_at": "Γ", "least_direct_gap_eV": 3.59, "least_direct_gap_at": "Γ", "band_gap_with_spin_orbit_eV": null}, "structure": {"cell": {"a": 10.705, "c": 9.811}, "sites": [["Cs", "18f", 0.0484, 0.2457, 0.672], ["Np", "3a", 0, 0, 0], ["O", "18f", 0.0303, 0.1732, 0.1227]], "relaxed_in": "r²SCAN", "starting_structure": "a guess, made by putting other elements into another crystal's structure, and relaxing or resizing it with learned potentials"}, "ground_state": {"method": "r²SCAN", "program": "dft", "energy_above_hull_meV_per_atom": 0, "band_gap_eV": 1.79, "band_gap_with_spin_orbit_eV": 1.68, "magnetic_order": "ferromagnetic", "kind_of_order_is_decided_in_this_method": false}, "notes_on_the_results": {"notes": ["Both edges belong to the minority spin.", "HSE06 with spin–orbit coupling isn't set up here for magnets. The change that the coupling makes in r²SCAN would leave a gap of 3.34 eV, but what it does to this partly filled shell there needn't hold in HSE06.", "The remaining notes are on the crystal's structure and ground state.", "The magnetic order is undecided, since the lowest states are too close to rank with confidence."]}, "run_times": {"this_property": ["HSE06 single point with band energies, 2 runs (13 atoms, 3×3×3 k-mesh, bands at 3 k-points, spin-polarised): 2.6 to 3.1 min each on 16 vCPUs (Intel Xeon).", "PBEsol+U single point, 2 runs (13 atoms, 3×3×3 k-mesh, spin-polarised): 14 to 21 s each on 4 vCPUs (Intel Xeon).", "PBEsol+U search for the lowest filling of the orbitals (13 atoms, 3×3×3 k-mesh, spin-polarised, light settings): 3.0 min on 4 vCPUs (Intel Xeon).", "Together these used 1.8 vCPU-hours."]}}